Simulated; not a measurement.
{"formula": "Sr3ZnTa2O9", "space_group": "P-3m1", "property": "point defect", "of": {"defect": "Sr vacancy", "site": ["Sr", "2d", "1/3", "2/3", 0.3399]}, "method": {"name": "r²SCAN supercell at one k-point, searched from several starting structures in PBEsol, corrected for its size, and set against HSE06's band edges", "program": "VASP 6.6.1, with our DFT code for the band edges and the permittivity, and pydefect 0.10.1 for the correction"}, "notes": ["Charges from +2 to −2 were calculated, in a supercell of 90 atoms whose images lie 9.8 Å apart. There, at one mean-value k-point, away from Γ, VASP relaxed 30 defect structures with PBEsol, and then, with r²SCAN, the best at each charge that the defect held. A relaxation stops, often at its first step in the second functional, once it is predicted to gain under 4 meV more in the first or 8 meV in the second, and that gain is counted. One that runs out of steps may have up to 50 meV left. The size correction (after Kumagai and Oba) uses a static permittivity taken as 46 to 73 by axis. In our DFT code's perturbation theory with r²SCAN a polar vibration is imaginary, at 39i cm⁻¹, so the crystal has no static permittivity of its own, and that vibration is taken as real and very soft. Of two sites it is on the one that is lowest at a charge of −2, by 0.22 eV in PBEsol. Its other charges were started only there, and on another site its levels may differ.", "The band edges are HSE06's, by our DFT code, 5.0 eV apart. Aligned by the mean electrostatic potential, HSE06's valence-band top lies 0.84 eV below r²SCAN's, and its conduction-band bottom 0.26 eV above r²SCAN's, whose gap is 3.87 eV with the supercell's settings. These values leave out spin–orbit coupling, which narrows the ground state's gap by 0.16 eV. Unless it is said below, a deep level stays put while those edges move, so its depth changes by that edge's shift.", "At a charge of 0 or above, the vacancy's holes can bond the anions around it in many ways. So further starting structures brought those anions together, or moved one towards the empty site. The most promising new structures, if any, were also relaxed in r²SCAN, and count where it finds them clearly lower. A still lower one isn't ruled out.", "Only the nearest neighbours are listed, so longer bonds may be left out.", "The remaining notes are on the crystal's structure and ground state.", "In a wide-gap oxide of Ti, V, Nb, Ta, Mo or W, the gap in r²SCAN is typically 0 to 15% below the measured edge of absorption, by our tests.", "With spin–orbit coupling a gap in r²SCAN is usually too narrow, so it needn't be nearer the real one than the gap without."], "caution": "Some of these results are doubtful; see the notes after them.", "values": {"stable_charges": null, "transition_levels": null, "formation_energy_with_fermi_level_at_valence_band_top_eV": null, "formation_energy_with_fermi_level_in_mid_gap_eV": null}, "structure": {"cell": {"a": 5.667, "c": 6.979}, "sites": [["Sr", "1a", 0, 0, 0], ["Sr", "2d", "1/3", "2/3", 0.3399], ["Zn", "1b", 0, 0, 0.5], ["Ta", "2d", "1/3", "2/3", 0.8228], ["O", "3e", 0.5, 0, 0], ["O", "6i", 0.1699, 0.8301, 0.6738]], "relaxed_in": "r²SCAN", "starting_structure": "a calculated one from the Materials Project"}, "ground_state": {"method": "r²SCAN", "program": "our DFT code", "energy_above_hull_meV_per_atom": 0, "magnetic_order": "none"}, "notes_on_the_results": {"notes": ["By its imaginary polar vibration the perfect crystal would distort at 0 K, and these numbers are for the undistorted form.", "The defect's levels aren't settled, since the perfect crystal itself gains by the distortion that the defect sets off.", "What follows is what came out all the same, and none of it is settled. Started from the distortion around one of the defect's states, the perfect supercell falls by 1.69 eV in PBEsol, and each state's energy may hold a gain of that kind. As the Fermi level rises through the gap, the defect's charge goes from +2 to 0, then −2. (+2/0) isn't settled: at a charge of +1, its electron might trap itself in so polar a crystal, and no distortion that would trap it was calculated. Whatever that state's energy, the charges +2 and 0 cross 0.56 eV above the valence-band top and 4.40 eV below the conduction-band bottom. The charge of 0 may not be stable at all, since the state at a charge of +1 may lie lower. (0/−2) lies 0.75 eV above the valence-band top and 4.22 eV below the conduction-band bottom. It takes more than one electron at once, but there the charge −1 lies 0.03 eV higher with its hole self-trapped (and its self-interaction taken out), so near that a negative U isn't shown.", "At a charge of −2, its 12 nearest O (at first 2.83 to 2.88 Å away) move by up to 0.3 Å outwards and 0.2 Å inwards, and its nearest Ta (at first 3.37 Å away) moves about 0.05 Å inwards. At a charge of 0, one O atom nearby moves 1.5 Å, and then has 1 O at 1.51 Å. At a charge of +2, one O atom nearby moves 1.6 Å, and then has 1 O at 1.51 Å, while one other O atom moves 1.6 Å, and 4 atoms have between them formed 2 O–O bonds of 1.51 Å.", "Formation energy, not settled: −0.70 eV with the Fermi level in mid-gap (1.65 eV at the valence-band top and −5.67 eV at the conduction-band bottom), under the conditions of growth that favour the defect most, with a chemical potential, counted from the element at 0 K, of −5.38 eV for Sr, in equilibrium with O₂ gas at 1000 K and 1 bar, solid ZnO from the Materials Project and solid Sr₅Ta₄O₁₅ from the Materials Project. Under the conditions that favour it least, it costs 2.66 eV more. Where the energy is below zero, the defect would form until it had moved the Fermi level.", "At a charge of −1 the defect can capture an electron from the conduction-band bottom, which frees 4.25 eV. Its luminescence isn't settled, since its levels aren't, so these numbers are only for information. The atoms then move, by 3.8 amu^½ Å in mass-weighted distance, and give 1.40 eV to phonons, so the emission peaks at 2.85 eV. Of that relaxation, 0.36 eV is the correction for the cell's size, mostly for the ions' polarisation beyond it. The motion and its forces are only those within the cell. By the forces that set off that motion, the phonons' mean energy is 51 meV, and so the Huang–Rhys factor is 27. That makes the band 0.63 eV wide at half its height in the cold, and 0.73 eV at 300 K. The two states' parabolas cross 1.4 eV up, which is the classical barrier to capture without light. Any error in HSE06's gap passes into these energies. This capture is at the level (−1/−2), 0.72 eV above the valence-band top and 4.25 eV below the conduction-band bottom. That isn't among the levels above, since the state at a charge of −1 misses being stable by 0.03 eV where it comes nearest. In that state the hole traps itself. It is shared by two O, which close from 2.73 to 2.38 Å and hold 43% and 40% of its orbital.", "These further numbers aren't settled. With a calculated band mass of 0.77 free-electron masses, a hydrogen-like model would bind the electron at a charge of +1 by roughly 0.011 eV."], "on_the_method": {"known_error": "This sort of defect wasn't checked systematically, but donors' levels deeper than 0.1 eV were 0.4 eV from measured ones on average, and anion vacancies' 0.6 eV; formation energies were 0.5 eV off for Schottky and Frenkel pairs, nearly all in halides, and a like calculation of neutral oxygen vacancies was 0.8 eV off."}}, "run_times": {"this_property": ["Our DFT code, r²SCAN single point (15 atoms, 4×4×4 k-mesh): 7 s on 4 vCPUs (AMD EPYC).", "Our DFT code, HSE06 single point with band energies (15 atoms, 36 k-points, bands at 4 k-points): 51 s on 16 vCPUs (AMD EPYC).", "Our DFT code, r²SCAN single point with band energies (15 atoms, 5×5×5 k-mesh, bands at 4 k-points): 9 s on 4 vCPUs (AMD EPYC).", "Our DFT code, r²SCAN DFPT Γ-point phonons, permittivity and Born charges with their ground state (15 atoms, 4×4×4 k-mesh, further k-points of its own for the field's response): 27 s on 16 vCPUs (AMD EPYC).", "pydefect, finite-size charge corrections, 29 runs: 2 to 8 s each on 4 vCPUs, summing to 76 s.", "Its runs, timed or not, include those on the perfect crystal, and any on an element, but not those behind its hull of competing phases."]}}